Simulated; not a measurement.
{"formula": "MgPd4Zn5", "space_group": "P4/mmm", "property": "plasma frequency and Fermi velocity", "method": {"name": "r²SCAN", "program": "The DFT code and BoltzTraP2 26.3.1", "known_error": "In our tests on 28 metals, its plasma frequencies missed the measured ones by 13% in the median and were mostly too high, most of all in the magnets Fe and FeSn, at 1.7 and 2.6 times the measured."}, "notes": ["BoltzTraP2 interpolated the bands from 2384 irreducible k-points. The sums over the Fermi surface are at 300 K, without spin–orbit coupling. The plasma frequency is Drude's, unscreened. All electrons are taken to have one mean free path λ, which isn't calculated. Correlations that make electrons heavier are left out."], "values": {"plasma_frequency_eV": 5.94, "rms_fermi_velocity_1e5_m_per_s": 8.03, "resistivity_times_mean_free_path_1e-16_ohm_m2": 11.6, "lowest_plasma_frequency_eV": 5.02, "highest_plasma_frequency_eV": 6.35, "resistivity_times_mean_free_path_along_best_axis_1e-16_ohm_m2": 9.95, "resistivity_times_mean_free_path_along_worst_axis_1e-16_ohm_m2": 17.5}, "structure": {"cell": {"a": 3.1, "c": 15.077}, "sites": [["Mg", "1a", 0, 0, 0], ["Pd", "2g", 0, 0, 0.2074], ["Pd", "2g", 0, 0, 0.4031], ["Zn", "1d", 0.5, 0.5, 0.5], ["Zn", "2h", 0.5, 0.5, 0.1144], ["Zn", "2h", 0.5, 0.5, 0.3054]], "relaxed_in": "r²SCAN", "starting_structure": "a calculated one from the Alexandria database"}, "ground_state": {"method": "r²SCAN", "program": "dft", "energy_above_hull_meV_per_atom": 55, "magnetic_order": "none"}, "notes_on_the_results": {"notes": ["The plasma frequency is 6.35 eV in the ab plane and 5.02 along c, with a root mean square of 5.94. On their own k-mesh, these sums have 0.30 states per eV and atom at the Fermi level.", "The resistivity times λ is 9.95 × 10⁻¹⁶ Ω m² in the ab plane and 17.5 along c, with a harmonic mean of 11.6."]}, "run_times": {"this_property": ["r²SCAN single point with band energies (10 atoms, 324 k-points, bands at 63 k-points): 19 s on 4 vCPUs (AMD EPYC).", "r²SCAN single point with band energies, 9 runs (10 atoms, 324 k-points): from 11 s (bands at 144 k-points) to 22 s (bands at 1,192 k-points) on 16 vCPUs (AMD EPYC), summing to 2.5 min.", "BoltzTraP2, band interpolation and Boltzmann transport, 5 runs (10 atoms): from 8 s (7 bands, 63 irreducible k-points) to 47 s (8 bands, 2,384 irreducible k-points) on 4 vCPUs (AMD EPYC), summing to 88 s.", "Together these used 48 vCPU-minutes."]}}